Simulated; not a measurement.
{"formula": "Y6Fe2Au", "space_group": "Immm", "property": "electric field gradients and quadrupole couplings", "method": {"name": "r²SCAN", "program": "dft", "known_error": "These runs use the DFT code's usual PAW data, as the ground state did."}, "notes": ["The gradients are for atoms at rest. Vzz is the tensor's principal value of largest size. A coupling is the size of eQVzz/h, for the isotope's tabulated quadrupole moment Q (Stone, IAEA, INDC(NDS)-0833, 2021). A site's number counts its element's sites in the structure's order.", "Spin–orbit coupling is left out, which can move the gradients at and beside Au. In our tests it moved some heavy elements' by next to nothing, and Bi's in Bi₂Se₃ by over half.", "The gradients are those of the magnetic state, whose order, uneven filling of the orbitals or slight distortion can give a site a gradient or an asymmetry that the structure's symmetry forbids. Where it makes a site's atoms differ, the largest is given. An NQR line leaves out the hyperfine field of that order, which would split it.", "The remaining notes are on the crystal's structure and ground state.", "r²SCAN puts the magnetic metals Cr, Fe and Co too low in energy beside many of their compounds, so one that has been made can seem unstable, most of all where that element is among its competing phases.", "r²SCAN can give a metal moments that are too large, or that the real one lacks, and can choose the wrong order."], "values": {"sites": {"Y1": {"Vzz_1e21_V_per_m2": 5.94, "asymmetry": 0.55}, "Y2": {"Vzz_1e21_V_per_m2": -1.72, "asymmetry": 0.37}, "Y3": {"Vzz_1e21_V_per_m2": -4.53, "asymmetry": 0.14}, "Fe1": {"Vzz_1e21_V_per_m2": -2.3, "asymmetry": 0.58}, "Fe2": {"Vzz_1e21_V_per_m2": -1.65, "asymmetry": 0.48}, "Au1": {"Vzz_1e21_V_per_m2": -8.84, "asymmetry": 0.55, "Vzz_axis": "along a", "isotope": "197Au", "quadrupole_coupling_size_MHz": 117, "highest_NQR_line_MHz": 61.4}, "Au2": {"Vzz_1e21_V_per_m2": -12.0, "asymmetry": 0.63, "Vzz_axis": "along a", "isotope": "197Au", "quadrupole_coupling_size_MHz": 159, "highest_NQR_line_MHz": 84.7}}}, "structure": {"cell": {"a": 9.654, "b": 9.501, "c": 9.914}, "sites": [["Y", "8l", 0, 0.3042, 0.2448], ["Y", "8m", 0.2014, 0, 0.1806], ["Y", "8n", 0.2718, 0.319, 0], ["Fe", "4g", 0, 0.1219, 0], ["Fe", "4i", 0, 0, 0.3904], ["Au", "2b", 0, 0.5, 0.5], ["Au", "2d", 0.5, 0, 0.5]], "relaxed_in": "r²SCAN", "starting_structure": "a guess, made by putting other elements into a known structure and scaling its cell"}, "ground_state": {"method": "r²SCAN", "program": "dft", "energy_above_hull_meV_per_atom": 90, "magnetic_order": "antiferromagnetic"}, "notes_on_the_results": {"notes": ["By Löwdin's projections in the DFT code, Au1's d orbitals hold 9.57 electrons, and dxy + dx²−y² − (dxz + dyz)/2 − dz² is −0.01, with z along the axis of Vzz; Au2's d orbitals hold 9.55 electrons, and dxy + dx²−y² − (dxz + dyz)/2 − dz² is 0.00, with z along the axis of Vzz. These counts move charge from anions to cations, so they compare only between sites with like neighbours, and to about 0.03 electron. A positive imbalance makes Vzz more positive, but uneven p orbitals, which aren't counted, often outweigh it.", "The gradient at Au1 and Au2 is less sure than the known error says. Those of linear gold(I) were 11 to 38% too small, and those of square-planar gold(III) up to 1.9 mm/s off, most of all where the measured one is near zero.", "At Y1, Y2, Y3, Fe1 and Fe2, a coarser mesh of k-points may change the gradient by up to a quarter, or by 0.04 × 10²¹ V/m² where it is small."]}, "run_times": {"this_property": ["r²SCAN single point with electric field gradients (36 atoms, 108 k-points, spin-polarised): 2.0 min on 16 vCPUs (Intel Xeon).", "r²SCAN single point with electric field gradients on a coarser k-mesh as a check (36 atoms, 54 k-points, spin-polarised): 83 s on 16 vCPUs (Intel Xeon).", "r²SCAN single point (36 atoms, 96 k-points, spin-polarised): 7.5 min on 16 vCPUs (Intel Xeon).", "Together these used 2.9 vCPU-hours."]}}